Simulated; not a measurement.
{"formula": "Mg2Au4Sn", "space_group": "C2/m", "property": "orbital make-up of the electronic states", "method": {"name": "r²SCAN, with Löwdin's projections of the states", "program": "our DFT code", "known_error": "In our tests on 61 crystals, our DFT code and VASP agreed within 0.05 eV on a centre and 1 point on a share nine times in ten, but another choice of orbitals often changes a share by 10 to 60% of itself, and typically moves a centre by 0.1 eV, or by 0.3 for an early metal's d and 0.7 for a metal's p."}, "notes": ["Our DFT code projects the states on free atoms' orbitals, made orthogonal by Löwdin's method, and our own script averages over energy, so counts and shares are approximate.", "A shell's centre is the mean energy of the middle 80% of its filled states, over all its element's atoms, and its marks are the means around their 10% and 90% points. Its count includes its share of the bonds, so a formally empty shell has one too.", "Energies are from the Fermi level, and states are counted down to −12 eV, or −17 for Sn 5s and Sn 5p. A shell may have gaps between its marks, so its centre is a mean and needn't be a level. Weight in a distant band can pull a mark far out, and the centre too.", "Densities of states are of both spins, and are converged to about 5%, except beside narrow peaks and in dips. Those at the Fermi level are averaged over about 0.1 eV, so beside a steep edge they take in its tail.", "These states are calculated without spin–orbit coupling, which would split Au 5d and Sn 5p."], "caution": "Some of these results are doubtful; see the notes after them.", "values": {"filled_shells": {"Au 5d": {"electrons_per_atom": 9.8, "centre_eV": -4.99, "lower_mark_eV": -6.3, "upper_mark_eV": -3.3}, "Sn 5s": {"electrons_per_atom": 1.7, "centre_eV": -7.63, "lower_mark_eV": -10.2, "upper_mark_eV": -1.6}, "Sn 5p": {"electrons_per_atom": 3.3, "centre_eV": -3.98, "lower_mark_eV": -7.2, "upper_mark_eV": -0.8}}, "states_at_the_fermi_level_per_eV_per_atom": 0.26, "mean_states_per_eV_per_atom_in_ranges_from_the_fermi_level": {"−1.5 to 0 eV": 0.28, "−0.3 to 0 eV": 0.26, "0 to 0.3 eV": 0.27, "0 to 1.5 eV": 0.28}, "shares_at_the_fermi_level_percent": {"Sn 5p": 22, "Au 5d": 13, "Sn 5s": 4, "the rest": 61}, "states_at_the_fermi_level_per_eV_per_atom_of_its_element": {"Au 5d": 0.06, "Sn 5s": 0.071, "Sn 5p": 0.41}}, "structure": {"cell": {"a": 8.51, "b": 4.499, "c": 14.11, "beta": 106.7}, "sites": [["Mg", "4i", 0.2902, 0, 0.4261], ["Mg", "4i", 0.4356, 0, 0.13], ["Au", "2a", 0, 0, 0], ["Au", "2c", 0, 0, 0.5], ["Au", "4i", 0.1553, 0, 0.2102], ["Au", "4i", 0.2785, 0, 0.9277], ["Au", "4i", 0.4106, 0, 0.6309], ["Sn", "4i", 0.1281, 0, 0.7151]], "relaxed_in": "r²SCAN", "starting_structure": "a calculated one from the Alexandria database"}, "ground_state": {"method": "r²SCAN", "program": "our DFT code", "energy_above_hull_meV_per_atom": 75, "magnetic_order": "none"}, "notes_on_the_results": {"notes": ["Within 1.5 eV of the Fermi level the density of states, per eV and atom and averaged over about 0.1 eV, is highest (0.32) at the upper end of that range. Within 1.5 eV of the Fermi level it is lowest (0.25) at −0.05 eV.", "The rest of the states lies in shells that aren't named, such as most elements' outer s, or in no orbital, as between the atoms. At the Fermi level it is so large that the named shells are a poor description. Most metals' empty p shells aren't projected on, so their neighbours' counts and shares take in part of that weight."]}, "run_times": {"this_property": ["Our DFT code, r²SCAN single point with density of states (14 atoms, 9×9×9 k-mesh, 17×17×17 k-mesh for the density of states): 3.9 min on 16 vCPUs (Intel Xeon)."]}}